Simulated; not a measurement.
{"formula": "Sr3Pt2P3", "space_group": "Cmcm", "property": "Bader charges", "method": {"name": "r²SCAN, with Bader's analysis of the density", "program": "our DFT code", "known_error": "In our tests on over 100 crystals, our DFT code's and VASP's mean charges of an element differed by 0.01 e in the median, and by about 0.3 e at most, in perchlorates, where our DFT code's match a calculation with all the electrons."}, "notes": ["Sites are numbered by element in the order of the structure's list, and are given only where an element's atoms differ by 0.05 e or more.", "A Bader charge is not an oxidation state: in a salt it's usually smaller, and in an alloy it also counts how the atoms share the space.", "Our own script averages the atoms' charges, and gives any maximum of the density on a bond between two like atoms of a non-metal or metalloid to those atoms.", "Electrons between the atoms, as in an electride, count as an atom's unless the density has a maximum there.", "The values leave out spin–orbit coupling."], "values": {"mean_charges_e": {"Sr": 1.42, "Pt": -0.92, "P": -0.8}, "charges_of_unlike_sites_e": {"Sr1": 1.37, "Sr2": 1.44, "P1": -1.12, "P2": -0.65}, "mean_basin_volumes_Å3": {"Sr": 18.5, "Pt": 26.0, "P": 24.7}}, "structure": {"cell": {"a": 4.217, "b": 11.125, "c": 15.496}, "sites": [["Sr", "4c", 0, 0.0467, 0.25], ["Sr", "8f", 0, 0.3438, 0.094], ["Pt", "8f", 0, 0.3712, 0.6168], ["P", "4c", 0, 0.7525, 0.25], ["P", "8f", 0, 0.0698, 0.0539]], "relaxed_in": "r²SCAN", "starting_structure": "a calculated one from the Alexandria database"}, "ground_state": {"method": "r²SCAN", "program": "our DFT code", "energy_above_hull_meV_per_atom": 72, "magnetic_order": "none"}, "run_times": {"this_property": ["Our DFT code, r²SCAN single point with Bader charges (16 atoms, 288 k-points): 8 s on 16 vCPUs (AMD EPYC)."]}}